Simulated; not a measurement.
{"formula": "Sc5FeCu4", "space_group": "P4/mmm", "property": "Bader charges", "method": {"name": "r²SCAN, with Bader's analysis of the density", "program": "our DFT code", "known_error": "In our tests on over 100 crystals, our DFT code's and VASP's mean charges of an element differed by 0.01 e in the median, and by about 0.3 e at most, in perchlorates, where our DFT code's match a calculation with all the electrons."}, "notes": ["Sites are numbered by element in the order of the structure's list, and are given only where an element's atoms differ by 0.05 e or more.", "A Bader charge is not an oxidation state: in a salt it's usually smaller, and in an alloy it also counts how the atoms share the space.", "Our own script averages the atoms' charges, and gives any maximum of the density on a bond between two like atoms of a non-metal or metalloid to those atoms.", "Electrons between the atoms, as in an electride, count as an atom's unless the density has a maximum there.", "The remaining notes are on the crystal's structure and ground state.", "r²SCAN puts the magnetic metals Cr, Fe and Co too low in energy beside many of their compounds, so one that has been made can seem unstable, most of all where that element is among its competing phases.", "r²SCAN can give a metal moments that are too large, or that the real one lacks, and can choose the wrong order."], "caution": "The crystal's structure or ground state is in some doubt; see the notes after the results.", "values": {"mean_charges_e": {"Sc": 1.46, "Fe": -1.44, "Cu": -1.47}, "charges_of_unlike_sites_e": {"Sc1": 1.49, "Sc2": 1.5, "Sc3": 1.41}, "mean_basin_volumes_Å3": {"Sc": 11.6, "Fe": 22.6, "Cu": 22.2}}, "structure": {"cell": {"a": 3.218, "c": 16.346}, "sites": [["Sc", "1a", 0, 0, 0], ["Sc", "2g", 0, 0, 0.1993], ["Sc", "2g", 0, 0, 0.401], ["Fe", "1d", 0.5, 0.5, 0.5], ["Cu", "2h", 0.5, 0.5, 0.0996], ["Cu", "2h", 0.5, 0.5, 0.2986]], "relaxed_in": "r²SCAN", "starting_structure": "a calculated one from the Alexandria database"}, "ground_state": {"method": "r²SCAN", "program": "our DFT code", "energy_above_hull_meV_per_atom": 49, "magnetic_order": "ferromagnetic", "kind_of_order_is_decided_in_this_method": false}, "notes_on_the_results": {"notes": ["The remaining notes are on the crystal's structure and ground state.", "The magnetic order is undecided, since the lowest states are too close to rank with confidence."]}, "run_times": {"this_property": ["Our DFT code, r²SCAN single point with Bader charges (10 atoms, 484 k-points, spin-polarised): 79 s on 4 vCPUs (AMD EPYC)."]}}